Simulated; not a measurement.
{"formula": "C", "space_group": "P6_3/mmc", "property": "barrier to an atom's migration", "of": {"atom": "C", "mechanism": "vacancy", "path": "the easiest"}, "method": {"name": "r²SCAN+rVV10 in a supercell, on paths from nudged elastic bands in the learned potential PET-MAD", "program": "The DFT code, with UPET 0.3.1 and ASE 3.30 for the paths"}, "notes": ["The barrier is the least energy, above the lowest form of one isolated vacancy, at which the hops that were found join into an endless path. The energy to make the vacancy, its binding to other defects, and zero-point motion are left out.", "The supercell has 48 atoms and repeats every 8.3 Å, with the crystal's lattice held. The vacancy is neutral, since the crystal comes out as a metal. If the real one has a gap, its vacancy may be charged, and have another barrier.", "The potential's own values come from structures that the learned potential PET-MAD relaxed and DFT didn't. The potential was trained on r²SCAN.", "Within one search, any second potential only recalculates the energies, with no atom moved, and its figures aren't given here.", "An element's sites are numbered in the order in which the structure lists them.", "Fixed settings of the search for hops, unless a run says otherwise: BFGS relaxes the defect's forms to 0.015 eV/Å or for 150 steps, whichever comes first. A band starts with 5 to 9 images between its ends, and has springs of 1 eV/Å² and the improved tangent. FIRE moves it to 0.3 eV/Å or for 25 steps, and then, with its top image climbing and looser limits for the others, to 0.04 eV/Å or for 80 steps. A band that passes a resting place is split there. A top image that hasn't settled is then moved on its own, by BFGS. A hop is given up if its ends relax to other places, if over 0.12 eV/Å is left on its top image, or if an atom jumps over 2.2 Å between images. In a larger cell BFGS relaxes each form and saddle to 0.01 eV/Å or for 110 steps, with a saddle kept from moving along its band. Any band still running 120 minutes into the search is stopped, and so is any relaxation at 180 minutes.", "Fixed settings of DFT's correction of a hop: it takes up to 10 quasi-Newton steps, which start from the potential's force constants and move no atom over 0.2 Å. They end once the next is predicted to change the energy by under 0.02 eV, or 0.06 after the last that is allowed, and that change is added. A saddle whose first forces reach 0.15 eV/Å (rms) is also tested by a step off it."], "caution": "Some of these results are doubtful; see the notes after them.", "values": {"barrier_eV": 1.07, "path_crosses_the_crystal": "in the ab plane", "hops_calculated_in_DFT": [{"between": "C1 and C2", "length_Å": 1.42, "direction": "along ⟨1 −1 0⟩", "saddle_above_the_lowest_form_eV": 1.07}], "energy_above_the_lowest_form_eV": {"C1": 0.0, "C2": 0.04}, "neighbours_of_the_moving_atom": {"at_the_limiting_saddle": "4 C at 1.78 Å", "nearest_other_atom_there": "C at 2.57 Å", "nearest_C_there_had_they_not_moved": "1.88 Å", "nearest_C_when_it_is_on_its_lattice_site": "3 at 1.42 Å"}, "by_the_learned_potential_alone": {"barrier_without_size_correction_eV": null, "energies_along_the_limiting_hop_without_size_correction_eV": [0.0, 0.23, 0.69, 0.9, 0.73, 0.25, 0.02], "limiting_hop_bows_by_Å": 0.0}}, "structure": {"cell": {"a": 2.455, "c": 6.679}, "sites": [["C", "2b", 0, 0, 0.25], ["C", "2c", "1/3", "2/3", 0.25]], "relaxed_in": "r²SCAN+rVV10", "starting_structure": "a measured one from the Crystallography Open Database"}, "ground_state": {"method": "r²SCAN+rVV10", "program": "dft", "energy_above_hull_meV_per_atom": 0, "magnetic_order": "none"}, "notes_on_the_results": {"notes": ["As the potential relaxes it in this supercell, without DFT, the vacancy is lowest at C1. It is 0.02 eV higher at C2.", "The barrier isn't corrected for the strain between the defect and its periodic copies, which is often worth 0.1 eV. The potential's correction, from a cell of 288 atoms (14.2 Å), wasn't applied, since its energies, on structures that it relaxed and DFT didn't, shift there against each other by up to 0.26 eV, which is more than strain would explain, so the cell's size may matter more than usual.", "On the potential's vacancy and saddle, r²SCAN+rVV10 found forces of 0.37 eV/Å (rms). Relaxing them in r²SCAN+rVV10 moved atoms by up to 0.24 Å. That took 1 step for the vacancy and 7 steps for the saddle.", "No barrier is given for all three directions, since the search in the learned potential found no path in all three directions among the hops of up to 5.8 Å that it screened. It dropped 5 of those, for lying over about 5 eV halfway or for sliding to another resting place. Longer hops weren't tried.", "The potential's own barrier has no value, since the top of a hop that may decide the barrier changes from 0.90 to 0.65 eV between supercells of 48 and 288 atoms. Taken as they stand, its energies give 0.90 eV in this supercell.", "The search follows a limited number of forms and hops, and can miss a lower path. Of 6 candidate hops, 1 was followed to a saddle.", "The remaining notes are on the crystal's structure and ground state.", "The ground state's bands, in r²SCAN+rVV10, touch or overlap only slightly, and that functional can close a real gap."]}, "run_times": {"this_property": ["The learned potential PET-MAD, relaxations and nudged elastic bands for a vacancy's hops (47 atoms, at least 1 path, minima and saddles relaxed again with 287 atoms): 2.8 min on 16 vCPUs (AMD EPYC).", "The learned potential PET-MAD, finite-difference Hessian to precondition DFT's steps, 3 runs (47 atoms): 47 to 49 s each on 4 vCPUs (AMD EPYC), summing to 2.4 min.", "r²SCAN+rVV10 single point, 13 runs (47 atoms, 5×5×5 k-mesh): 14 to 66 s each on 16 vCPUs, summing to 8.2 min.", "Together these used 3.1 vCPU-hours."]}}